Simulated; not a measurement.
{"formula": "GaTiF6", "space_group": "P-1", "property": "magnetic ground state among collinear orders", "method": {"name": "r²SCAN+U (U = 1.4 eV on Ti)", "program": "dft", "known_error": "On oxides and halides with a U in our tests, it told rightly whether a magnet has a net moment or is an antiferromagnet in 158 of 184, missed measured ordered moments by 0.3 μB on average, and gave an order to 10 of 11 that really have none. Its competing phases and elements may have used one too. Put on one zero, their energies agreed within 0.13 meV per atom in nine of ten, but about one magnetic run in fifty ended in another state."}, "notes": ["The moments are spins alone, and a site's is that within a sphere whose radius is about 0.4 of its atom's shortest bond.", "In our tests on five chlorides and bromides, the gap in r²SCAN with a U was up to 1.5 eV too narrow. We have tested no fluoride, whose gap may be several eV too narrow.", "A U can give moments to a compound with one d electron that really has none, as it does the metal SrVO₃, and VO₂, whose ions really pair.", "With a U, an order of the d orbitals can distort a crystal far more than it really does."], "caution": "Some of these results are doubtful; see the notes after them.", "structure": {"cell": {"a": 5.009, "b": 5.07, "c": 5.35, "alpha": 62.83, "beta": 62.18, "gamma": 60.85}, "sites": [["Ga", "1a", 0, 0, 0], ["Ti", "1h", 0.5, 0.5, 0.5], ["F", "2i", 0.1222, 0.7536, 0.7632], ["F", "2i", 0.2505, 0.6492, 0.2404], ["F", "2i", 0.3593, 0.1285, 0.7508]], "relaxed_in": "r²SCAN+U (U = 1.4 eV on Ti)", "starting_structure": "a calculated one, made by putting other elements into a structure from the Materials Project or the Crystallography Open Database and relaxing it with the learned potential PET-OMat"}, "values": {"magnetic_order": "ferromagnetic", "kind_of_order_is_decided_in_this_method": false, "net_moment_μB_per_formula_unit": 1.0, "magnetisation_T": 0.12, "site_moments_μB": {"Ti": 0.72}, "list_of_orders": [{"order": "spins opposed in none of the Ti–Ti pairs at 5.01 Å, all at 5.07 Å and all at 5.44 Å", "energy_meV_per_magnetic_atom": -0.1}, {"order": "spins opposed in all of the Ti–Ti pairs at 5.01 Å, all at 5.07 Å and none at 5.44 Å", "energy_meV_per_magnetic_atom": 0.0}, {"order": "spins opposed in all of the Ti–Ti pairs at 5.01 Å, all at 5.07 Å and all at 5.44 Å", "energy_meV_per_magnetic_atom": 0.0}, {"order": "parallel spins", "energy_meV_per_magnetic_atom": 0}]}, "ground_state": {"method": "r²SCAN+U", "program": "dft", "energy_above_hull_meV_per_atom": 0}, "notes_on_the_results": {"notes": ["By their coarse meshes of k-points, the list's energies can be several meV off.", "The lowest orders that were compared lie within 1 meV per magnetic atom of each other, so in this method the crystal would order only below about 10 K, if at all, unless other pairs of spins couple more strongly.", "The crystal's relaxation began in space group R-3 with 8 atoms in the primitive cell, and didn't keep that symmetry.", "The magnetic order is undecided, since the lowest states are too close to rank with confidence. One of them has opposed spins and no net moment, and the values are for another.", "No state is clearly lower than this one, of those found from nine collinear starts. The list's distances and energies, per Ti, are from rougher runs with fewer k-points, on the structure relaxed from parallel spins. With the full k-points, and relaxed only where that promised a gain, the best other state lies 0.1 meV per Ti lower. That is so slight that parallel spins are shown by convention. The gap depends on the order: in r²SCAN+U and on the same k-points, another state, with opposed spins and no net moment, has a gap that is 0.10 eV wider. The list leaves out further states, from 0.0 up.", "The electrons with a U may settle in several states, and this is the lowest that a search found in this cell. The orbitals with a U have less symmetry than the starting structure, and the atoms were free to follow. A run that starts from free atoms' orbitals, with high parallel spins, ends instead in a metal. That lies 58 meV per atom above the lowest state that a search of the orbitals finds, with both on a starting guess that a learned potential had relaxed and DFT hadn't."]}}